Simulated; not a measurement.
{"formula": "TiVO3", "space_group": "R3c", "property": "dielectric response", "method": {"name": "r²SCAN+U (U = 1.4 eV on Ti and 1 eV on V) finite displacements for the vibrations and the Born charges, by forces and Berry phases, and HSE06 perturbation theory for the electronic permittivity, at 0 K, in its magnetic order", "program": "dft", "known_error": "In our tests of this method on magnetic insulators in which HSE06 gave a value, most of them with a U, the electronic permittivity was typically 5% from the measured one (12 crystals, whose mean errors reached 10%), and the static one typically 7% (15, many measured at room temperature, whose mean errors reached 21%)."}, "notes": ["Perturbation theory here doesn't take r²SCAN with spin, so the electronic permittivity is HSE06's, on the same structure.", "The indices and the reflectance, at normal incidence, hold well below the gap and above the vibrations, and the polarisability is by Clausius and Mossotti's relation. A single permittivity is a mean over directions, and the single index and the reflectance follow from the mean electronic permittivity. The principal indices are listed lowest first, and the birefringence is their spread.", "Tensors have x along a and y in the plane of a and b, and a Born tensor is that of the atom at its site's listed position, with a row for each direction of the field.", "The listed frequencies are harmonic, at Γ and transverse, with each degenerate set given once. Stability away from Γ wasn't calculated.", "The static permittivity is for a cell that keeps its shape, so it leaves out any part from a piezoelectric strain.", "The remaining notes are on the crystal's structure and ground state.", "In our tests on oxides, the gap in r²SCAN with a U missed measured ones by 0.5 eV on average, and was about as often too wide as too narrow.", "r²SCAN+U can choose the wrong magnetic order, or give one to a crystal that really has none."], "caution": "Some of these results are doubtful; see the notes after them.", "structure": {"cell": {"a": 5.079, "c": 13.973}, "sites": [["Ti", "6a", 0, 0, 0], ["V", "6a", 0, 0, 0.2003], ["O", "18b", 0.0122, 0.3689, 0.2685]], "relaxed_in": "r²SCAN+U (U = 1.4 eV on Ti and 1 eV on V)", "starting_structure": "a calculated one from the Materials Project"}, "values": {"static_permittivity": 31.2, "electronic_permittivity": 9.47, "ionic_permittivity": 21.7, "refractive_index": 3.08, "principal_refractive_indices": [3.055, 3.055, 3.119], "birefringence": 0.063, "reflectance_below_the_gap": 0.259, "electronic_polarisability_Å3_per_formula_unit": 9.17, "static_permittivity_tensor": [[32.2, 0, 0], [0, 32.2, 0], [0, 0, 29.2]], "electronic_permittivity_tensor": [[9.34, 0, 0], [0, 9.34, 0], [0, 0, 9.73]], "born_charges_e": [{"site": "Ti", "mean": 6.83, "tensor": [[6.97, -0.55, 0], [0.55, 6.97, 0], [0, 0, 6.54]]}, {"site": "V", "mean": 0.77, "tensor": [[0.85, -0.22, 0], [0.22, 0.85, 0], [0, 0, 0.62]]}, {"site": "O", "mean": -2.53, "tensor": [[-3.03, -0.51, 1.05], [-0.23, -2.19, -0.33], [1.21, -0.29, -2.39]]}], "infrared_active_frequencies_cm-1": [214, 222, 266, 284, 312, 321, 386, 437, 457, 484, 493, 555, 582], "permittivity_that_each_adds": [9.21, 3.38, 0.37, 0.06, 1.36, 0.42, 0.69, 3.39, 0.2, 1.02, 0.71, 0.5, 0.38], "other_optical_frequencies_cm-1": [234, 382, 388, 513, 644], "highest_polar_longitudinal_frequency_cm-1": 677}, "ground_state": {"method": "r²SCAN+U", "program": "dft", "energy_above_hull_meV_per_atom": 16, "magnetic_order": "antiferromagnetic"}, "notes_on_the_results": {"notes": ["Of the 21.7 that the ions add to the mean permittivity, 9.21 comes from the vibration at 214 cm⁻¹ (kinetic energy 56% Ti and 35% V), 3.39 from that at 437 cm⁻¹ (85% O) and 3.38 from that at 222 cm⁻¹ (52% Ti and 40% V). The polar vibrations' mean frequency, weighted by what each adds and taken over inverse squares, is 257 cm⁻¹.", "The lowest optical vibration's kinetic energy is 56% Ti and 35% V, and the highest one's 99% O.", "Where the gap without exact exchange is narrow or closed, as it is here, HSE06's electronic permittivity can be far off.", "For comparison, the crystal was relaxed again and calculated wholly in PBEsol, with a U of 2.4 eV on V. Its volume there is 1.7% smaller. That gives a mean electronic permittivity of 13.24 and a static one of 38.2, with the lowest vibration at 198 cm⁻¹. That relaxation, and any run in PBEsol with phonons or Berry phases, count in this record's times, but not in its values.", "The remaining notes are on the crystal's structure and ground state.", "The crystal lies 16 meV per atom above another structure of this formula, one from the Materials Project in space group R-3."]}, "run_times": {"this_property": ["r²SCAN+U finite-difference Γ-point phonons with their ground state (10 atoms, 6×6×6 k-mesh, spin-polarised): 9.2 min on 16 vCPUs (AMD EPYC).", "r²SCAN+U single point with Berry-phase polarisation, 11 runs (10 atoms, 8×8×8 k-mesh, spin-polarised): 42 to 92 s each on 16 vCPUs (AMD EPYC), summing to 15 min.", "HSE06 single point (10 atoms, 108 k-points, spin-polarised): 40 s on 16 vCPUs (AMD EPYC).", "HSE06 DFPT permittivity and Born charges with their ground state (10 atoms, 108 k-points, 144-point k-mesh for the field's response in a reduced basis, 864-point k-mesh for the sum of the electric susceptibility, 3×3×3 k-mesh for the exact exchange in that response, spin-polarised): 26 min on 32 vCPUs (AMD EPYC).", "PBEsol+U single point, 6 runs (10 atoms, spin-polarised): from 7 s (4×4×4 k-mesh, light settings) to 33 s (8×8×8 k-mesh) on 4 vCPUs (AMD EPYC), summing to 88 s.", "PBEsol+U search for the lowest filling of the orbitals, 2 runs (10 atoms, 3×3×3 k-mesh, spin-polarised, light settings): 3 to 5 s each on 4 vCPUs (AMD EPYC).", "PBEsol+U relaxation (10 atoms, 6×6×6 k-mesh, spin-polarised, 6 steps): 11 s on 16 vCPUs (AMD EPYC).", "PBEsol+U single point with band energies (10 atoms, 432 k-points, bands at 248 k-points, spin-polarised): 24 s on 16 vCPUs (AMD EPYC).", "PBEsol+U single point with band energies, 2 runs (10 atoms, 432 k-points, spin-polarised): 25 s (bands at 70 k-points) and 26 s (bands at 37 k-points) on 4 vCPUs (AMD EPYC).", "PBEsol+U DFPT Γ-point phonons, permittivity and Born charges with their ground state (10 atoms, 6×6×6 k-mesh, 6×6×6 k-mesh for the field's response in a reduced basis, 800-point k-mesh for the sum of the electric susceptibility, spin-polarised): 8.0 min on 16 vCPUs (AMD EPYC).", "Together these used 23 vCPU-hours."]}}